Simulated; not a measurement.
{"material": "amorphous SiO₂/largely crystalline HfO₂ with an oxide layer of 50% Be and 50% Tm", "family": "dipole layers between amorphous silica and largely crystalline hafnia", "design": {"dopant": "Be", "codopant": "Tm", "share": 50}, "added_cations_1e14_per_cm2": {"Be": 3.63, "Tm": 3.63}, "method": "Learned potentials made this structure. NEP89 quenched the two films, and PET-MAD relaxed them, and then, with every mass set to 25 u, melted the middle of the stack at 5000 K, held it at 3200 K for 4.5 ps, cooled it to 1400 K in 9 ps and then to 100 K, and relaxed it. r²SCAN in our DFT code at 500 eV (PAW, Γ point, dipole correction) then relaxed it for up to 12 steps, towards 0.12 eV/Å. Atoms tagged 0 stayed where the potentials put them, and those tagged 2 moved as one body. The undoped stacks' and crystalline oxides' values were calculated beforehand in our DFT code, with the same PAW files. A threshold shift is the vacuum step of a blank, which is the same stack with a layer of HfO₂, less this stack's. The learned potential is poor for open 4f shells, so it melted Lu in place of Tm, and only the DFT relaxation tells the two apart. There Tm is trivalent, with its 4f electrons held in the core, so their levels are left out of the gap.", "check_against_measurements": "This method missed its check: for six elements, differences between mean shifts were 0.32 V off, where 0.25 was allowed and predicting no change gives 0.44. That supports a large change's direction, and not its size. The other quantities are unchecked. No measured shift was compared for Be. No measured shift was compared for Tm.", "limits": "There is no silicon channel, gate metal or fixed charge, and the layer was put at the interface by hand. The potentials have no explicit long-range electrostatics. PET-MAD's energies favour large dipoles more than r²SCAN's do, so it probably exaggerates differences between layers. The slab's free faces can set its gap. The melt's height is fixed by an assumed volume for each oxide, which the added thickness mostly repeats.", "note": "This is one small glass. Its step scatters from glass to glass by 0.6 to 1.2 V, depending on the layer, so only the mean of many is a prediction. A state's shares are as our DFT code divides it among the atoms, and another division would give other shares.", "caution": "Some of these results are doubtful; see the notes after them.", "zero_of_the_shifts": "The blank only adds HfO₂ to HfO₂, which should shift nothing, yet its vacuum step lies 0.26 ± 0.05 V from that of the stack with no layer, for an unknown cause. So the zero of these shifts is unsure by about that much, and those from the blank were mostly more negative than the measured ones. This layer's mean shift is negative from the blank and positive from the stack with no layer, so the calculation doesn't show which way it moves a threshold.", "threshold_shift_of_all_cells_V": {"mean": -0.06, "standard_error": 0.083, "cells": 127, "mean_from_the_stack_with_no_layer": 0.203}, "r2SCAN": {"vacuum_step_hafnia_less_silica_eV": -1.365, "slab_gap_eV": 4.58, "highest_filled_state_shares": {"Si": 0.0, "O": 0.95, "Hf": 0.05, "Be": 0.0, "Tm": 0.0}, "lowest_empty_state_shares": {"Si": 0.0, "O": 0.4, "Hf": 0.6, "Be": 0.0, "Tm": 0.0}, "threshold_shift_V": -0.413, "largest_force_left_eV_per_angstrom": 0.116, "dopants": {"Be": {"effective_coordination_number": 3.29, "oxygen_bond_angstrom": 1.6, "share_of_its_oxygens_on_Si": 0.64, "share_of_its_oxygens_on_Hf": 0.43}, "Tm": {"effective_coordination_number": 5.32, "oxygen_bond_angstrom": 2.215, "share_of_its_oxygens_on_Si": 0.65, "share_of_its_oxygens_on_Hf": 0.55}}, "Si_O_Si_bridges": 38, "oxygens_on_one_Si": 20, "O_O_bonds": 0}, "structure_from_the_learned_potentials": {"cell_angstrom": [10.5, 10.5, 28.0], "elements": "Si O O Si O O O O O O O O O O Si O O O O Si O Si O Si O O O Si O O Si O Si Si O O O O O Si O O Si Si Si Si Si O O O O O O Si Si O O O Si Si Si Si O O O O O O Si Si O O O O O Hf O O Hf Hf O O O Hf Hf O Hf O Hf O O Hf O O O O O O O O O O Hf Hf O Hf O Hf Hf Hf O O Hf O O O O O O O O Hf O O O O O O Hf O O Hf O Hf Hf O Hf O Hf Hf Hf O O O Be O O O O Tm Tm O Be Be O Tm O O Be O Tm O", "tags": "011000001100101101111111010100100110011011101011111001101100001100000110122221121212221222111222221221211121111121112211121121211222111122212122111111111111111111", "positions_angstrom": [[5.218, 5.362, 7.792], [5.996, 7.867, 15.549], [7.84, 3.815, 9.396], [4.324, 3.213, 5.903], [1.137, 1.319, 5.719], [6.629, 0.207, 5.921], [0.399, 10.289, 7.873], [4.559, 6.758, 7.233], [2.437, 2.205, 10.116], [7.218, 2.549, 15.554], [2.836, 3.386, 5.261], [2.194, 7.564, 6.449], [0.374, 6.304, 10.965], [7.838, 1.337, 8.038], [1.468, 3.139, 9.158], [6.185, 8.337, 8.799], [4.456, 1.588, 6.032], [8.814, 8.815, 9.317], [7.856, 6.32, 9.786], [7.849, 1.208, 12.328], [5.456, 5.396, 9.359], [4.891, 9.376, 8.98], [3.212, 0.557, 12.065], [6.131, 2.692, 14.397], [0.028, 6.51, 5.3], [8.262, 6.245, 15.067], [10.154, 7.907, 7.454], [0.583, 7.863, 11.384], [5.563, 3.87, 5.027], [4.366, 4.037, 7.325], [3.043, 4.022, 13.084], [4.326, 9.26, 6.08], [7.028, 4.199, 5.729], [7.498, 7.96, 9.715], [9.08, 0.942, 13.359], [3.38, 8.829, 8.445], [7.637, 2.713, 5.937], [4.926, 9.767, 10.533], [3.975, 6.342, 15.595], [1.472, 2.885, 5.997], [6.969, 8.247, 11.228], [8.31, 1.455, 10.79], [5.882, 9.31, 11.754], [0.607, 7.782, 6.13], [4.565, 4.873, 15.49], [0.201, 0.11, 6.251], [7.604, 7.566, 15.692], [6.463, 4.564, 11.541], [10.405, 2.97, 9.445], [6.819, 2.415, 12.879], [8.823, 4.782, 17.19], [1.792, 2.91, 7.589], [9.182, 0.542, 5.94], [6.849, 5.0, 10.088], [7.48, 2.138, 9.496], [9.522, 5.233, 7.35], [6.011, 2.265, 10.172], [1.121, 0.002, 13.875], [10.381, 8.952, 8.686], [7.81, 1.194, 6.437], [5.103, 0.162, 6.473], [3.623, 8.076, 7.019], [1.701, 4.706, 9.605], [3.576, 9.445, 15.032], [5.194, 0.178, 8.081], [0.514, 9.245, 5.416], [6.644, 5.122, 7.024], [0.252, 3.848, 5.524], [9.777, 5.136, 5.763], [2.922, 2.031, 11.619], [9.908, 8.469, 12.317], [8.309, 4.967, 5.041], [5.122, 10.09, 16.833], [5.428, 8.445, 21.149], [5.429, 5.726, 20.964], [1.931, 6.98, 22.546], [1.93, 5.727, 20.964], [0.487, 1.805, 18.708], [8.855, 6.024, 18.842], [5.426, 1.725, 22.537], [7.168, 9.735, 19.094], [3.676, 0.432, 22.902], [0.051, 4.608, 19.285], [7.177, 9.563, 21.434], [0.178, 4.318, 21.452], [1.925, 3.2, 21.156], [9.891, 9.351, 14.068], [7.174, 2.872, 22.972], [8.925, 1.725, 22.54], [8.928, 3.203, 21.159], [8.852, 2.227, 17.677], [1.787, 5.807, 18.744], [7.121, 4.515, 19.186], [7.177, 8.127, 22.968], [1.921, 0.477, 20.951], [8.932, 5.731, 20.97], [8.924, 0.478, 20.951], [1.93, 8.447, 21.148], [3.601, 1.543, 18.059], [0.176, 2.872, 22.973], [5.426, 0.474, 20.95], [0.021, 7.085, 18.508], [3.678, 4.315, 21.444], [2.052, 0.563, 18.895], [0.299, 8.234, 15.366], [5.498, 5.793, 18.89], [3.679, 8.129, 22.967], [0.52, 8.667, 17.299], [7.186, 3.285, 17.441], [0.177, 3.33, 17.271], [9.97, 3.845, 15.225], [3.671, 5.061, 19.296], [5.429, 6.979, 22.547], [4.905, 8.932, 12.963], [2.027, 10.025, 17.155], [5.304, 7.628, 18.113], [7.174, 0.43, 22.907], [3.681, 5.684, 22.919], [0.791, 8.684, 9.97], [1.28, 2.043, 16.007], [9.552, 10.05, 17.054], [3.679, 9.563, 21.43], [6.361, 1.931, 18.522], [2.554, 5.254, 12.246], [7.179, 5.684, 22.924], [2.41, 7.448, 17.641], [8.929, 8.45, 21.156], [7.21, 7.005, 19.492], [9.187, 0.528, 18.685], [5.428, 3.199, 21.153], [0.186, 5.684, 22.927], [1.924, 1.725, 22.539], [0.282, 9.759, 19.289], [5.324, 0.301, 18.709], [4.051, 8.07, 16.606], [1.902, 2.769, 12.784], [0.18, 9.565, 21.432], [0.173, 0.43, 22.908], [8.931, 6.982, 22.553], [2.801, 9.503, 13.187], [7.178, 4.317, 21.449], [5.357, 4.568, 16.95], [3.676, 2.873, 22.968], [0.183, 8.128, 22.966], [6.982, 8.175, 18.476], [5.001, 1.526, 14.661], [3.666, 9.793, 19.401], [7.988, 7.621, 17.287], [1.965, 8.064, 12.199], [0.272, 2.188, 14.21], [9.827, 4.986, 9.296], [5.648, 4.254, 14.399], [9.024, 5.036, 15.607], [5.818, 3.146, 11.505], [3.272, 4.057, 14.687], [3.228, 1.001, 16.042], [1.687, 4.588, 17.265], [6.809, 10.445, 12.508], [1.701, 5.421, 10.978], [4.147, 3.097, 12.103], [5.915, 9.869, 14.761], [8.026, 8.965, 14.828]]}, "structure_after_r2SCAN": {"cell_angstrom": [10.5, 10.5, 28.0], "elements": "Si O O Si O O O O O O O O O O Si O O O O Si O Si O Si O O O Si O O Si O Si Si O O O O O Si O O Si Si Si Si Si O O O O O O Si Si O O O Si Si Si Si O O O O O O Si Si O O O O O Hf O O Hf Hf O O O Hf Hf O Hf O Hf O O Hf O O O O O O O O O O Hf Hf O Hf O Hf Hf Hf O O Hf O O O O O O O O Hf O O O O O O Hf O O Hf O Hf Hf O Hf O Hf Hf Hf O O O Be O O O O Tm Tm O Be Be O Tm O O Be O Tm O", "tags": "011000001100101101111111010100100110011011101011111001101100001100000110122221121212221222111222221221211121111121112211121121211222111122212122111111111111111111", "positions_angstrom": [[5.218, 5.362, 7.792], [6.046, 7.748, 15.392], [7.893, 3.807, 9.358], [4.324, 3.213, 5.903], [1.137, 1.319, 5.719], [6.629, 0.207, 5.921], [0.399, 10.289, 7.873], [4.559, 6.758, 7.233], [2.561, 2.161, 10.014], [7.194, 2.308, 15.417], [2.836, 3.386, 5.261], [2.194, 7.564, 6.449], [0.443, 6.263, 10.93], [7.838, 1.337, 8.038], [1.549, 3.138, 9.161], [6.213, 8.327, 8.735], [4.456, 1.588, 6.032], [8.821, 8.831, 9.302], [7.899, 6.306, 9.706], [7.898, 1.139, 12.247], [5.486, 5.387, 9.355], [4.913, 9.357, 8.95], [3.294, 0.508, 11.975], [6.129, 2.56, 14.262], [0.028, 6.51, 5.3], [8.302, 6.123, 14.861], [10.154, 7.907, 7.454], [0.641, 7.819, 11.348], [5.563, 3.87, 5.027], [4.366, 4.037, 7.325], [3.12, 3.973, 12.973], [4.326, 9.26, 6.08], [7.028, 4.199, 5.729], [7.52, 7.936, 9.653], [9.126, 0.878, 13.268], [3.38, 8.829, 8.445], [7.637, 2.713, 5.937], [5.005, 9.755, 10.492], [4.039, 6.219, 15.464], [1.472, 2.885, 5.997], [6.998, 8.15, 11.174], [8.352, 1.421, 10.72], [5.942, 9.237, 11.692], [0.607, 7.782, 6.13], [4.618, 4.75, 15.362], [0.201, 0.11, 6.251], [7.649, 7.434, 15.508], [6.56, 4.547, 11.507], [10.502, 2.983, 9.542], [6.858, 2.342, 12.764], [8.833, 4.634, 16.989], [1.792, 2.91, 7.589], [9.182, 0.542, 5.94], [6.899, 4.99, 10.047], [7.51, 2.14, 9.466], [9.522, 5.233, 7.35], [6.042, 2.274, 10.118], [1.209, -0.069, 13.784], [10.381, 8.952, 8.686], [7.81, 1.194, 6.437], [5.103, 0.162, 6.473], [3.623, 8.076, 7.019], [1.824, 4.702, 9.567], [3.619, 9.326, 14.906], [5.194, 0.178, 8.081], [0.514, 9.245, 5.416], [6.644, 5.122, 7.024], [0.252, 3.848, 5.524], [9.777, 5.136, 5.763], [3.047, 1.981, 11.513], [9.982, 8.422, 12.292], [8.309, 4.967, 5.041], [5.18, 9.955, 16.677], [5.463, 8.258, 20.939], [5.464, 5.539, 20.754], [1.966, 6.794, 22.336], [1.965, 5.54, 20.754], [0.517, 1.634, 18.497], [8.894, 5.863, 18.649], [5.461, 1.538, 22.328], [7.214, 9.555, 18.884], [3.711, 0.245, 22.692], [0.088, 4.419, 19.066], [7.212, 9.376, 21.225], [0.213, 4.131, 21.242], [1.96, 3.013, 20.946], [9.975, 9.28, 14.054], [7.21, 2.685, 22.762], [8.96, 1.538, 22.33], [8.963, 3.016, 20.949], [8.89, 2.065, 17.481], [1.834, 5.636, 18.544], [7.162, 4.348, 19.0], [7.212, 7.94, 22.758], [1.956, 0.29, 20.741], [8.967, 5.544, 20.761], [8.96, 0.291, 20.742], [1.965, 8.26, 20.938], [3.634, 1.399, 17.89], [0.211, 2.685, 22.764], [5.461, 0.287, 20.74], [0.073, 6.91, 18.345], [3.713, 4.128, 21.235], [2.089, 0.41, 18.706], [0.392, 8.047, 15.213], [5.54, 5.638, 18.701], [3.714, 7.942, 22.757], [0.598, 8.483, 17.145], [7.231, 3.113, 17.284], [0.203, 3.198, 17.088], [9.992, 3.728, 15.033], [3.711, 4.885, 19.084], [5.464, 6.792, 22.337], [4.962, 8.849, 12.881], [2.072, 9.871, 16.972], [5.355, 7.482, 17.944], [7.21, 0.244, 22.697], [3.716, 5.497, 22.709], [0.808, 8.656, 9.942], [1.303, 1.931, 15.833], [9.654, 9.924, 16.796], [3.714, 9.376, 21.221], [6.407, 1.77, 18.373], [2.654, 5.238, 12.179], [7.214, 5.497, 22.715], [2.455, 7.297, 17.484], [8.964, 8.263, 20.947], [7.256, 6.836, 19.304], [9.239, 0.354, 18.45], [5.463, 3.012, 20.943], [0.221, 5.497, 22.718], [1.96, 1.538, 22.329], [0.32, 9.585, 19.073], [5.366, 0.145, 18.54], [4.096, 7.957, 16.457], [1.994, 2.731, 12.631], [0.215, 9.378, 21.223], [0.208, 0.243, 22.698], [8.966, 6.795, 22.343], [2.877, 9.435, 13.071], [7.213, 4.13, 21.24], [5.414, 4.423, 16.799], [3.711, 2.686, 22.758], [0.218, 7.941, 22.757], [7.016, 7.999, 18.283], [4.98, 1.413, 14.468], [3.698, 9.618, 19.189], [8.052, 7.474, 17.102], [2.062, 7.988, 12.092], [0.345, 2.11, 14.007], [9.892, 4.99, 9.302], [5.707, 4.136, 14.277], [9.048, 4.911, 15.417], [5.892, 3.134, 11.453], [3.329, 3.943, 14.575], [3.224, 0.881, 15.866], [1.708, 4.469, 17.033], [6.878, 10.368, 12.423], [1.799, 5.424, 10.925], [4.245, 3.065, 12.012], [5.991, 9.772, 14.658], [8.08, 8.85, 14.689]]}, "notes_on_the_results": {"known_limit": "Where our DFT code holds a lanthanide's 4f shell in the core, it uses pslibrary's PAW files with an added f projector. That projector was set by agreement with VASP, so a repeat in VASP isn't wholly independent. "}, "run_times": ["melt and quench of 2 cells with the learned potential PET-MAD, 64 runs (162 atoms): 2,083 to 5,245 s each on 4 vCPUs (AMD EPYC, Intel Xeon).", "r²SCAN relaxation in our DFT code, 128 runs (162 atoms): 116 to 1,040 s each on 16 vCPUs (AMD EPYC, Intel Xeon).", "HSE06 single point in our DFT code, 4 runs (162 atoms): 441 to 1,067 s each on 16 vCPUs (AMD EPYC, Intel Xeon)."]}